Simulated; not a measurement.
{"formula": "SrCo4B4", "space_group": "P4_2/n", "property": "orbital make-up of the electronic states", "method": {"name": "r²SCAN, with Löwdin's projections of the states", "program": "our DFT code", "known_error": "In our tests on 61 crystals, our DFT code and VASP agreed within 0.05 eV on a centre and 1 point on a share nine times in ten, but another choice of orbitals often changes a share by 10 to 60% of itself, and typically moves a centre by 0.1 eV, or by 0.3 for an early metal's d and 0.7 for a metal's p."}, "notes": ["Our DFT code projects the states on free atoms' orbitals, made orthogonal by Löwdin's method, and our own script averages over energy, so counts and shares are approximate.", "A shell's centre is the mean energy of the middle 80% of its filled states, over all its element's atoms, and its marks are the means around their 10% and 90% points. Its count includes its share of the bonds, so a formally empty shell has one too.", "Energies are from the Fermi level, and states are counted down to −12 eV, or −17 for B 2p. A shell may have gaps between its marks, so its centre is a mean and needn't be a level. Weight in a distant band can pull a mark far out, and the centre too.", "Densities of states are of both spins, and are converged to about 5%, except beside narrow peaks and in dips. Those at the Fermi level are averaged over about 0.1 eV, so beside a steep edge they take in its tail.", "The rest of the states lies in shells that aren't named, such as most elements' outer s, or in no orbital, as between the atoms. Most metals' empty p shells aren't projected on, so their neighbours' counts and shares take in part of that weight.", "The empty d shell of Sr is projected on for the shares, and not for the counts.", "The d shell of Sr is wide enough to take in part of the neighbours' states, so its weight at the Fermi level can be too high.", "The remaining notes are on the crystal's structure and ground state.", "r²SCAN puts the magnetic metals Cr, Fe and Co too low in energy beside many of their compounds, so one that has been made can seem unstable, most of all where that element is among its competing phases.", "r²SCAN can give a metal moments that are too large, or that the real one lacks, and can choose the wrong order."], "values": {"filled_shells": {"Co 3d": {"electrons_per_atom": 7.8, "centre_eV": -2.46, "lower_mark_eV": -4.9, "upper_mark_eV": -0.8}, "B 2p": {"electrons_per_atom": 2.7, "centre_eV": -4.23, "lower_mark_eV": -7.8, "upper_mark_eV": -1.8}}, "states_at_the_fermi_level_per_eV_per_atom": 0.32, "mean_states_per_eV_per_atom_in_ranges_from_the_fermi_level": {"−1.5 to 0 eV": 0.76, "−0.3 to 0 eV": 0.27, "0 to 0.3 eV": 0.4, "0 to 1.5 eV": 0.48}, "shares_at_the_fermi_level_percent": {"Co 3d": 64, "B 2p": 23, "Sr 4d": 6, "the rest": 6}, "states_at_the_fermi_level_per_eV_per_atom_of_its_element": {"Sr 4d": 0.18, "Co 3d": 0.46, "B 2p": 0.17}}, "structure": {"origin_choice": 2, "cell": {"a": 7.091, "c": 3.754}, "sites": [["Sr", "2a", 0.25, 0.25, 0.25], ["Co", "8g", 0.1156, 0.6366, 0.1442], ["B", "8g", 0.0507, 0.9144, 0.1461]], "relaxed_in": "r²SCAN", "starting_structure": "a calculated one from the Alexandria database"}, "ground_state": {"method": "r²SCAN", "program": "our DFT code", "energy_above_hull_meV_per_atom": 38, "magnetic_order": "ferromagnetic"}, "notes_on_the_results": {"notes": ["Within 1.5 eV of the Fermi level the density of states, per eV and atom and averaged over about 0.1 eV, is highest (1.50) at −1.35 eV. Within 1.5 eV of the Fermi level it is lowest (0.24) at −0.25 eV."]}, "run_times": {"this_property": ["Our DFT code, r²SCAN single point with density of states, 2 runs (18 atoms, 250 k-points, 1,800-point k-mesh for the density of states, spin-polarised): 65 to 84 s each on 16 vCPUs (AMD EPYC).", "Of these, the runs added for the analysis of the shells (methods run: r²SCAN) used 17 vCPU-minutes.", "Of these, the runs added for the analysis of the Fermi level (methods run: r²SCAN) used 22 vCPU-minutes.", "A calculation may also rest on runs that weren't added for it."]}}